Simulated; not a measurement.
{"film": "Ni", "face": "Ni(111)", "precursor": "NiCp2", "co_reactants": ["CH3OH"], "abbreviations": {"CpH": "cyclopentadiene, C5H6", "Cp": "cyclopentadienyl, C5H5"}, "about": "A calculated cycle of thermal atomic layer deposition (ALD), in growth on one face of the film itself, so it says nothing of nucleation on another material. Its values are calculated, and use a measurement only where they say so. The precursor and the process may never have been tried, and volatility wasn't calculated. * marks an adsorbed species, (g) a gas and (s) a solid. Formulas show which atoms are joined, and no multiple bonds.", "caveat": "In rev-vdW-DF2's tests of this slab with Cl, CO and an adatom, a finer k-mesh than the energies' moved an energy of adsorption by up to 0.01 eV (0.8%), a wider cell (where the site was the same) by 0.007 eV (0.4%), and more held layers by 0.01 eV (0.6%), where the percentages are of those energies' mean size. r²SCAN+rVV10 makes the clean slab a stronger magnet than rev-vdW-DF2 does (0.81 μB an atom against 0.65), and can stand apart on it: counted from CH₄ and H₂, it puts a C atom 0.48 eV higher, against at most 0.13 on the pure metals without spin.", "series": ["Thermal ALD on Ni(111) with CH3OH, in which the metal's precursor changes", "Thermal ALD on Ni(111) from NiCp2, in which the co-reactant changes", "Thermal ALD from NiCp2 and CH3OH, in which the film or its face changes"], "conditions": "NiCp2 at 10 Pa for 2 s, then CH3OH at 100 Pa for 10 s, each followed by 5 s in vacuum.", "method": {"slab": "The slab was cut from the crystal at rev-vdW-DF2's lattice (a = 3.497 Å), and is 6.1 Å thick, with its lowest 50% of atoms held. It's a magnet in rev-vdW-DF2, with up to 0.7 μB on an atom, and the learned potentials that proposed its structures take no spin.", "dft": "Plane-wave PAW DFT in our DFT code. Each adsorbed fragment and each step was calculated alone on a slab about 11 to 14 Å wide. Learned potentials proposed poses and paths, and rev-vdW-DF2 gave the structures and the adsorbates' harmonic vibrations. r²SCAN+rVV10, optB88-vdW and RPBE are single points on those. optB88-vdW is close kin to rev-vdW-DF2, so their agreement shows little. RPBE has no dispersion, and can leave a molecule unbound on those structures, which acts as a false barrier to its landing, so its kinetics means little for bulky precursors.", "network": "The steps were listed by rule: the loss of each ligand, the scissions of small fragments, chosen transfers of H and of ligands, and the ways to volatile products. A step outside that list may be faster. A metal complex or silane that any of our cycles doses is taken only in the pose in which it lands, even where a step makes it on the face. Some have a form that is lower by 0.2 to about 2 eV, so such a step can be far too slow. A larger ligand breaks down only by the one or two routes that a rough search with the learned potential PET-MAD found easiest, and takes H in one order. That choice matters: for one Ru precursor, adding other cycles' carbon fragments cut the growth 7 to 600 times, and the precursor's own deposition thousands of times.", "rates": "Harmonic transition-state theory, on the adsorbates' own modes less a saddle's lowest, with those under 50 cm⁻¹ raised to that, and ideal gases with their full entropy. There's no tunnelling, and equivalent paths count once. Diffusion and a molecule's landing in its adsorbed state are assumed to have no barrier. An atom joins or leaves a solid, with no barrier, as a bare adatom. On a flat face a lone one usually lies well above the solid, so the last ligand may leave more easily at a real step or island. A metal atom can also do so with one of the face's O, as at a kink, and in a further run with one halogen. Either can give etching, which may or may not be real. Where DFT's layers of a compound film's own elements, or of Al or Zn, gather into islands, atoms also pass straight between those and the solids, which can speed etching as well as growth, though a step's values are a lone adatom's. Other atoms first have to leave theirs.", "simulation": "Our own mean-field rate equations, with 15 sites a nm² and nothing fitted to measurements, ran from the clean face for up to 100 cycles. Residues can go on building up for thousands, so even a growth that isn't marked as still changing may later fall, or stop. By-products never return, one with a metal, Si or B but no C or H leaves no faster than its vapour pressure in that functional allows (where it isn't also a reactant, and the calculated solids and 100 Pa of O2 can make it up; RPBE's is often many powers of ten above the others', and can give false etching), and the face keeps its structure. In a cycle, residues stay on top and block the face, and a solid that their chemical potentials favour is only noted. The precursor was also run by itself, on the steps that all its cycles on this face share, and once more with its metal's carbides, nitrides, oxides and phosphides free to grow and one atomic layer of the film within reach. Any carbon of its own can also become graphite, with no barrier, in a third such run, and in no other. In those three its own O, and its N except on a nitride, are crowded as its other fragments are. No other solid has a surface of its own, so the model can miss the growth of an oxide that ends a real window. The cycles ended sooner only where they repeated exactly, or were very slow to integrate. Any others are marked as still changing if their deposit varied by over 5% plus 0.005 atoms a nm² in the last 30, unless they swing. A swing's mean can depend on the time steps. Bare foreign adatoms that are under 1e-20 a site name no solid, unless the face also holds islands of them, or bare carbon chains.", "crowding": "A fragment's binding weakens as in DFT's layers of it, or of one with the same two or more atoms other than H, and steeply beyond the densest, which a small cell can make too sharp for a large ligand. Any other, and NH3, is raised by the layer's spreading pressure times its van der Waals footprint, and if it's volatile by at most its binding. Any attraction in DFT's layers is left out, unless single atoms gather into islands. A gas with a calculated vapour pressure counts as volatile above 1e-4 Pa, a sharp switch that can itself start or stop the growth. Only this cycle's own layers lend their curves, so another cycle on this face may crowd the same fragment differently. A molecule that may lie on top of the layer takes almost no room, so one that evaporates slowly can pile up past a layer. A metal complex's saddle is raised as its reactants are, and any other by the mean of its two sides. There are no hydrogen bonds between unlike species, so NH3 and H2O are hindered too much. In 5678 of our rev-vdW-DF2 calculations of a fragment or a saddle in a layer of another, made after this rule was chosen, the mean rise was 0.52 eV, and 0.80 eV by this rule, whose mean error was 0.50 eV (77% of the rises' mean size). 40% of those layers were of O, CO, Cl or F, and 75% on pure metals. A full layer can jam, since a step's products need their whole size in it, which can give a false lack of growth. Growth can be very sensitive to those sizes: making one residue 7% smaller cut one cycle's a hundredfold, and giving fragments that differ only in H their own sizes, in place of one, moved some onsets by over 200 K, in several functionals alike. The model also assumes that H crowds only H, that bare metal atoms crowd only each other, that a co-reactant's own O, N, halogen, Si, B, Al or Zn species crowd only each other (but for O beside a halide or oxide precursor), and that all the rest crowd each other. In DFT's layers those groups do crowd each other. The assumption stands in for a real layer's defects and for reactions on top of it, so the groups' amounts can add up to more than a real face holds. One further run has a single group. Where a layer was calculated in two cells, and its lone fragment binds more strongly in the wider one than in the narrower, that gain is left out, as is any smaller repulsion."}, "checks_against_measurements": ["This model missed our pass mark against published processes (70% of each outcome right, and temperatures within 50 K, better than guessing their median and 75% in order). So did an earlier version, whose cases guided its changes. It ran at its own doses, on flat faces, and is fitted to no case, but wasn't built blind to any. Growth counted, self-limited or not, at any temperature that the paper tried, unless one foreign solid stayed favoured. The figures are rev-vdW-DF2's. Its new cases are too few for a pass. Of 6 processes that grew the metal, it grew it in 3, but all of those are just old cases with one more dose. In 6 that grew an oxide or a nitride, it grew no metal, but nothing else either. For 7 precursors, its temperatures of decomposition were a mean 219 K from the published ones (42% of the absolute temperature; +162 K with its sign), or 120 K (23%; +40 K) if their carbon can become graphite, against 85 K for guessing their median. Many of the published ones are only upper bounds, and one is disputed. On the old cases, which are no test of the changes, it grew the metal in 19 of the 24 that did (RPBE in 4, and rev-vdW-DF2 in 2 if every adsorbate crowds every other), and wrongly in 3 of the 11 that didn't. It was off by 78 K (16%; +58 K) in 18 lowest reported temperatures of growth, against 47 K for guessing, and by 267 K (50%; +255 K) in 8 of decomposition, or 126 K (24%; +37 K) with graphite, against 86 K. Temperatures outside 50 to 650 °C count as those ends, and without graphite 9 of the 15 precursors didn't decompose below 650 °C. Most of the processes that grew the metal burn the ligands of Ru, Rh or Ir, and none confirms the model's growth from a chloride, or of a silicide or an aluminide.", "The model also missed our pass mark on published processes for Co, Cu, Ni, Pt, W and four nitrides, with no silicide or aluminide among them. They were listed beforehand, but the model was then changed after runs on closely related cycles, and a few weren't calculated. In rev-vdW-DF2 it grew the metal in 13 of 15 that did (7 if every adsorbate crowds every other, and 4 in RPBE), though two of those were only a Cu precursor's own decomposition. The count stayed at 13 until more of nitrogen's steps were added, which made it 14, but that came after these results had been seen, so the gain is no test. It grew the metal in just 2 of 12 more that had been set aside as poorer tests. It grew a conducting nitride in 2 of 10 that did, and only from 450 °C. Of 28 that gave an oxide, another nitride or nothing, it wrongly grew the conductor in 11 (4 with that crowding), and nothing in 14. With O₂ or O₃ as the only co-reactant, all 12 processes of Co, Cu, Ni and W really gave oxides, but it gave the metal in 7. It was off by a mean 122 K (23% of the absolute temperature; +89 K with its sign) in 11 lowest reported temperatures of growth, most of all on the nitrides, against 79 K for guessing their median. In 11 temperatures of decomposition, many only bounds and none on Cu or Ni, it was off by 264 K (51%; +264 K), or 135 K (26%; +84 K) with graphite, against 66 K. Those figures count as 650 °C the 2 that didn't grow below that, and the 7 that didn't decompose (1 with graphite).", "Against the tabulated enthalpies of 26 whole reactions of 12 precursors (halides, carbonyls and RuO₄), for each molecule of precursor, the mean absolute error was 1.57 eV (47% of the mean size) in rev-vdW-DF2, 1.59 (47%) in r²SCAN+rVV10, 1.94 (57%) in optB88-vdW and 1.76 (52%) in RPBE. Every one was too far uphill in every method, so the methods' spread doesn't show this error. VASP repeated three of them in all but RPBE, and was a further 0.05 to 0.36 eV uphill (2% to 13% of the error). In rev-vdW-DF2, 93 differences between them of over 0.3 eV (5.1 on average) were 15% off, and 95% had the right sign. So rev-vdW-DF2 missed our pass mark (0.5 eV and 15%). For 3 that burn two precursors' ligands, the mean absolute error was 5.53 eV (8.9% of the mean size) in rev-vdW-DF2, 4.46 (7.1%) in r²SCAN+rVV10, 5.67 (9.1%) in optB88-vdW and 4.88 (7.8%) in RPBE. So rev-vdW-DF2 missed our pass mark (the same).", "Against 15 barriers of small molecules on Ru, Rh, Ir and NiAl, derived from measurements (three are those of functionals that match molecular beams, one of them RPBE), the mean absolute error was 0.41 eV (46% of the mean size) in rev-vdW-DF2, 0.50 (55%) in r²SCAN+rVV10, 0.35 (39%) in optB88-vdW and 0.16 (18%) in RPBE. On average rev-vdW-DF2 put the 7 from the gas 0.56 eV (77%) too low, the 5 splittings on the surface 0.29 eV (31%) too low and the 3 recombinations 0.28 eV (22%) too high. In rev-vdW-DF2, 29 differences between them of over 0.2 eV (0.87 on average) were 58% off, and 86% had the right sign. So rev-vdW-DF2 missed our pass mark (0.2 eV and 25%, with differences under 50% off and 85% right in sign). RPBE met it. Trends between faces are barely tested. No measured case had a halogen, a precursor or a large ligand, or was on Mo or a silicide.", "Against 9 binding energies of H, O and small molecules on Ru, Rh and Ir, derived from measurements, the mean absolute error was 0.33 eV (29% of the mean size) in rev-vdW-DF2, 0.49 (43%) in r²SCAN+rVV10, 0.33 (29%) in optB88-vdW and 0.29 (25%) in RPBE. In rev-vdW-DF2, all of them were too strong. RPBE's error is mostly that of NH₃ and two alkanes, which it binds too weakly or not at all. In rev-vdW-DF2, 7 differences between them of over 0.2 eV (0.61 on average) were 25% off, and 100% had the right sign. So rev-vdW-DF2 missed our pass mark (0.2 eV and 25%, with differences under 50% off and 85% right in sign). Trends between faces are barely tested. No measured case had a halogen, a precursor or a large ligand, or was on Mo or a compound."], "this_network": {"fragments": 70, "steps": {"with a saddle": 95, "with no saddle on their lowest proposed path": 1, "with an estimated top": 2}, "layers": 12}, "how_steps_are_given": "Each functional's list is the reaction energy and the barrier (electronic, in eV), and log10 of the rate constant per second at 200, 300 and 400 °C. All are for the bare face, and count from reactants that lie apart, so crowding changes them. A rate is the constant times each reactant's coverage, and a landing's is for one site at its dose's pressure. The bonds and the prefactor are rev-vdW-DF2's, and the prefactor goes with the electronic barrier at 300 °C. The lists of fastest steps rank only scissions, chosen transfers and desorption, and not additions or most other reverse steps, which may be faster.", "cycle": {"simulation": "rev-vdW-DF2's at 600 °C", "outcome": "self-limited growth, with solid C favoured", "its last cycle's balance for each Ni atom, to two figures, without traces but with side reactions, which an endless supply of gas can make huge": "NiCp2(g) + 4.2 CH3OH(g) → Ni(s) + 2.5 HCHO(g) + 5 C2H2(g) + 1.7 CO(g) + 5.9 H2(g)", "route": "One closed route along that cycle's net flows, for one unit of Ni. Others run beside it, so its net reaction needn't be the balance. On balance this route takes up no CH3OH.", "net": {"reaction": "NiCp2(g) → Ni(s) + 5 C2H2(g)", "electronic energy, and free energy at 200, 300 and 400 °C with each gas at 1 bar, in eV": {"rev-vdW-DF2": [9.61, 5.98, 5.31, 4.64], "r²SCAN+rVV10": [10.49, 6.86, 6.19, 5.52], "optB88-vdW": [9.28, 5.66, 4.99, 4.31], "RPBE": [8.73, 5.1, 4.43, 3.76]}, "agreement": "The functionals agree on the sign at 300 °C, where they differ by up to 1.76 eV, or 34% of its mean size.", "by_other_methods": {"about": "Enthalpy at 298 K, partly from measurement. The gases and the solid's free atoms are in each method, in Gaussians, with rev-vdW-DF2's vibrations. The atoms condense by their elements' measured enthalpies of sublimation (CRC Handbook, 2000), and a compound forms from its elements in rev-vdW-DF2. It has no spin–orbit coupling, whose lowering of a heavy atom would put deposition further downhill. No rate or simulation uses it. Against the tabulated enthalpies of 12 reductions of gaseous halides and oxides by H₂, the mean absolute error was 0.46 eV (20% of the mean size) in ωB97M-V, 0.55 (23%) in ωB97M(2) and 0.35 (15%) in CCSD(T). So ωB97M-V missed our pass mark (0.5 eV and 15%). On the 26 reactions by which the slabs' methods were checked, the mean absolute error was 0.72 eV (21% of the mean size) in ωB97M-V, 0.85 (25%) in ωB97M(2) and 0.32 (9.4%) in CCSD(T). On the 3 that burn ligands, the mean absolute error was 1.68 eV (2.7% of the mean size) in ωB97M-V, 1.68 (2.7%) in ωB97M(2) and 0.32 (2.1%) in CCSD(T) (on the 1 that gave a value). No scored case had Rh or Ir. The double hybrid ωB97M(2) can break down on Ni and Co complexes: it gives 4.0 eV for Ni(CO)4 → Ni + 4 CO, over twice CCSD(T)'s 1.9. No scored case had Co.", "enthalpy_at_25_°C_eV": {"CCSD(T)": 8.99, "ωB97M-V": 8.74, "ωB97M(2)": 9.52}}}, "doses": [{"dose": "NiCp2", "sum": "NiCp2(g) → Ni(s) + 5 C2H2(g)", "steps": [{"step": "NiCp2(g) → NiCp2*", "rev-vdW-DF2": [-1.74, 0.0, 3.8, 3.7, 3.7], "r²SCAN+rVV10": [-1.64, 0.0, 3.8, 3.7, 3.7], "optB88-vdW": [-1.64, 0.0, 3.8, 3.7, 3.7], "RPBE": [0.05, 0.05, -1.2, -1.0, -0.8]}, {"step": "NiCp2* → Ni(cyclo[CCHCHCHCH])(Cp)* + H*", "rev-vdW-DF2": [-1.88, 0.82, 5.7, 7.0, 7.9], "r²SCAN+rVV10": [-1.97, 0.91, 4.8, 6.2, 7.3], "optB88-vdW": [-1.82, 0.93, 4.6, 6.1, 7.1], "RPBE": [-1.21, 1.05, 3.4, 5.0, 6.2], "bonds_at_the_saddle": "C–H 1.69 Å", "log10_prefactor": 14.2}, {"step": "Ni(cyclo[CCHCHCHCH])(Cp)* → Ni(Cp)* + cyclo[CCHCHCHCH]*", "note": "Its lowest proposed path only rose, with no saddle, so the barrier is a lower bound for that path.", "rev-vdW-DF2": [0.74, 0.83, 4.6, 6.0, 7.0], "r²SCAN+rVV10": [0.87, 0.87, 4.3, 5.7, 6.7], "optB88-vdW": [0.69, 0.88, 4.1, 5.6, 6.6], "RPBE": [0.42, 1.25, 0.1, 2.3, 3.8], "log10_prefactor": 13.3}, {"step": "Ni(Cp)* → Ni(cyclo[CCHCHCHCH])* + H*", "rev-vdW-DF2": [0.02, 0.58, 7.8, 8.6, 9.1], "r²SCAN+rVV10": [0.0, 0.69, 6.6, 7.6, 8.3], "optB88-vdW": [0.17, 0.74, 6.1, 7.2, 8.0], "RPBE": [0.82, 1.38, -0.7, 1.6, 3.2], "bonds_at_the_saddle": "C–H 1.77 Å", "log10_prefactor": 13.7}, {"step": "Ni(cyclo[CCHCHCHCH])* → Ni* + cyclo[CCHCHCHCH]*", "rev-vdW-DF2": [0.79, 0.81, 4.2, 5.7, 6.7], "r²SCAN+rVV10": [0.86, 0.86, 4.3, 5.7, 6.8], "optB88-vdW": [0.77, 0.79, 4.4, 5.9, 6.9], "RPBE": [0.7, 0.78, 4.5, 6.0, 7.0], "bonds_at_the_saddle": "Ni–C 3.09 Å", "log10_prefactor": 12.8}, {"step": "cyclo[CCHCHCHCH]* → CHCHCHCHC*", "times": "2", "rev-vdW-DF2": [-0.25, 0.58, 7.0, 8.0, 8.7], "r²SCAN+rVV10": [-0.37, 0.61, 6.7, 7.7, 8.5], "optB88-vdW": [-0.23, 0.65, 6.2, 7.4, 8.2], "RPBE": [-0.17, 0.7, 5.7, 6.9, 7.8], "bonds_at_the_saddle": "C–C 1.92 Å", "log10_prefactor": 13.1}, {"step": "CHCHCHCHC* → CHCCHCHC* + H*", "times": "2", "rev-vdW-DF2": [-0.28, 0.75, 6.7, 7.9, 8.8], "r²SCAN+rVV10": [-0.09, 0.98, 4.2, 5.9, 7.0], "optB88-vdW": [-0.24, 0.76, 6.6, 7.8, 8.6], "RPBE": [-0.29, 0.72, 7.0, 8.2, 9.0], "bonds_at_the_saddle": "C–H 1.52 Å", "log10_prefactor": 14.5}, {"step": "CHCCHCHC* → CCHCHC* + CH*", "times": "2", "rev-vdW-DF2": [0.39, 1.11, 1.4, 3.4, 4.8], "r²SCAN+rVV10": [0.41, 1.06, 1.9, 3.8, 5.2], "optB88-vdW": [0.43, 1.18, 0.7, 2.8, 4.3], "RPBE": [0.55, 1.32, -0.8, 1.6, 3.3], "bonds_at_the_saddle": "C–C 1.93 Å", "log10_prefactor": 13.2}, {"step": "CCHCHC* → 2 CHC*", "times": "2", "rev-vdW-DF2": [0.29, 1.38, -0.5, 2.0, 3.8], "r²SCAN+rVV10": [0.21, 1.32, 0.2, 2.5, 4.2], "optB88-vdW": [0.34, 1.45, -1.2, 1.4, 3.3], "RPBE": [0.37, 1.49, -1.6, 1.1, 3.0], "bonds_at_the_saddle": "C–C 1.98 Å", "log10_prefactor": 14.2}, {"step": "CH* → C* + H*", "rev-vdW-DF2": [0.43, 1.3, 0.7, 3.0, 4.5], "r²SCAN+rVV10": [0.42, 1.27, 1.0, 3.2, 4.7], "optB88-vdW": [0.48, 1.36, 0.1, 2.5, 4.1], "RPBE": [0.58, 1.43, -0.7, 1.8, 3.5], "bonds_at_the_saddle": "C–H 1.73 Å", "log10_prefactor": 14.4}, {"step": "CH* + C* → CHC*", "rev-vdW-DF2": [-0.44, 0.86, 4.0, 5.6, 6.8], "r²SCAN+rVV10": [-0.66, 0.85, 4.2, 5.8, 6.9], "optB88-vdW": [-0.42, 0.89, 3.8, 5.4, 6.6], "RPBE": [-0.5, 0.84, 4.2, 5.8, 6.9], "bonds_at_the_saddle": "C–C 1.96 Å", "log10_prefactor": 13.2}, {"step": "CHC* + H* → C2H2*", "times": "5", "rev-vdW-DF2": [-0.31, 0.82, 5.1, 6.6, 7.7], "r²SCAN+rVV10": [-0.29, 0.84, 4.9, 6.5, 7.6], "optB88-vdW": [-0.34, 0.83, 4.9, 6.5, 7.6], "RPBE": [-0.39, 0.85, 4.8, 6.3, 7.5], "bonds_at_the_saddle": "C–H 1.77 Å", "log10_prefactor": 13.8}, {"step": "C2H2* → C2H2(g)", "times": "5", "rev-vdW-DF2": [2.83, 2.83, -12.8, -7.6, -4.0], "r²SCAN+rVV10": [2.99, 2.99, -14.6, -9.1, -5.3], "optB88-vdW": [2.65, 2.65, -10.9, -6.1, -2.7], "RPBE": [1.99, 1.99, -3.9, -0.3, 2.2], "log10_prefactor": 17.2}, {"step": "Ni* → Ni(s)", "reaction_energy_eV": {"rev-vdW-DF2": -1.17, "r²SCAN+rVV10": -1.26, "optB88-vdW": -1.11, "RPBE": -1.05}}]}]}, "competing_reactions": {"fastest_steps_of_each_reactant_and_ligand": {"NiCp2*": [{"step": "NiCp2* → Ni(Cp)* + (Cp)*", "note": "Its top isn't a converged saddle, but is held where a learned potential's was.", "rev-vdW-DF2": [-1.81, 0.5, 7.1, 7.9, 8.4], "r²SCAN+rVV10": [-1.78, 0.47, 7.4, 8.1, 8.7], "optB88-vdW": [-1.85, 0.55, 6.5, 7.4, 8.0], "RPBE": [-1.52, 0.67, 5.3, 6.4, 7.2], "log10_prefactor": 12.2}, {"step": "NiCp2* → Ni(cyclo[CCHCHCHCH])(Cp)* + H*", "values": "as above"}, {"step": "NiCp2* + H* → Ni(Cp)* + CpH*", "note": "Its top isn't a converged saddle, but is held where a learned potential's was.", "rev-vdW-DF2": [-1.16, 5.4, 6.5, 7.3], "r²SCAN+rVV10": [-1.06, 0.61, 6.2, 7.2, 7.9], "optB88-vdW": [-1.27, 0.73, 4.9, 6.2, 7.0], "RPBE": [-1.0, 0.9, 3.1, 4.6, 5.7], "log10_prefactor": 12.5}, {"step": "NiCp2* → NiCp2(g)", "rev-vdW-DF2": [1.74, 1.74, -1.2, 2.0, 4.2], "r²SCAN+rVV10": [1.64, 1.64, 0.0, 2.9, 4.9], "optB88-vdW": [1.64, 1.64, -0.1, 2.9, 4.9], "RPBE": [-0.05, 0.0, 13.0, 13.1, 13.1], "log10_prefactor": 17.3}], "CH3OH*": [{"step": "CH3OH* → CH3OH(g)", "rev-vdW-DF2": [0.58, 0.58, 10.4, 11.3, 11.9], "r²SCAN+rVV10": [0.75, 0.75, 8.6, 9.8, 10.6], "optB88-vdW": [0.63, 0.63, 9.8, 10.8, 11.5], "RPBE": [0.0, 0.0, 13.0, 13.1, 13.1], "log10_prefactor": 16.4}, {"step": "CH3OH* → CH2OH* + H*", "rev-vdW-DF2": [0.05, 0.81, 5.7, 6.9, 7.7], "r²SCAN+rVV10": [0.02, 0.98, 3.8, 5.4, 6.5], "optB88-vdW": [0.19, 0.91, 4.6, 6.0, 7.0], "RPBE": [0.42, 0.93, 4.5, 5.9, 6.9], "bonds_at_the_saddle": "C–H 1.56 Å", "log10_prefactor": 14.0}, {"step": "CH3OH* → CH3O* + H*", "rev-vdW-DF2": [-0.59, 0.9, 5.5, 6.9, 7.8], "r²SCAN+rVV10": [-0.82, 0.88, 5.8, 7.1, 8.0], "optB88-vdW": [-0.56, 0.95, 5.0, 6.4, 7.4], "RPBE": [-0.31, 1.06, 3.8, 5.4, 6.6], "bonds_at_the_saddle": "O–H 1.31 Å", "log10_prefactor": 14.8}], "(Cp)*": [{"step": "(Cp)* → CHCHCHCHCH*", "rev-vdW-DF2": [0.52, 0.9, 3.6, 5.2, 6.3], "r²SCAN+rVV10": [0.49, 0.91, 3.6, 5.1, 6.3], "optB88-vdW": [0.61, 0.97, 2.9, 4.6, 5.8], "RPBE": [0.7, 1.02, 2.4, 4.2, 5.4], "bonds_at_the_saddle": "C–C 2.04 Å", "log10_prefactor": 13.2}, {"step": "(Cp)* → cyclo[CCHCHCHCH]* + H*", "rev-vdW-DF2": [0.67, 1.19, 2.2, 4.2, 5.6], "r²SCAN+rVV10": [1.25, 1.6, 3.7, 5.1], "optB88-vdW": [0.72, 1.24, 1.6, 3.7, 5.2], "RPBE": [0.74, 1.28, 1.2, 3.4, 4.9], "bonds_at_the_saddle": "C–H 1.89 Å", "log10_prefactor": 14.7}]}, "the_precursor_alone": {"about": "One dose and purge of the precursor on the clean face at 400 °C, in rev-vdW-DF2's simulation.", "gases_given_off_less_taken_up_per_nm2": {"H2(g)": 4.8, "NiCp2(g)": -1.7, "C2H2(g)": 0.012}, "left_on_each_nm2": {"CCHCHC*": 1.9, "CCHCCHC*": 0.88, "CCHC*": 0.85, "CHCCHC*": 0.72}, "one_of_its_routes": "NiCp2(g) → Ni(s) + 2 CCHCCHC* + 3 H2(g)", "steps": [{"step": "NiCp2(g) → NiCp2*", "values": "as above"}, {"step": "NiCp2* → Ni(Cp)* + (Cp)*", "values": "as above"}, {"step": "Ni(Cp)* → Ni* + (Cp)*", "rev-vdW-DF2": [0.13, 0.41, 8.2, 8.8, 9.2], "r²SCAN+rVV10": [0.18, 0.49, 7.2, 8.0, 8.6], "optB88-vdW": [0.22, 0.5, 7.1, 7.9, 8.5], "RPBE": [0.79, 1.14, 0.3, 2.3, 3.7], "bonds_at_the_saddle": "Ni–C 2.63 Å", "log10_prefactor": 12.3}, {"step": "(Cp)* → CHCHCHCHCH*", "times": "2", "values": "as above"}, {"step": "CHCHCHCHCH* → CHCHCCHCH* + H*", "times": "2", "rev-vdW-DF2": [-0.2, 0.35, 10.6, 11.0, 11.4], "r²SCAN+rVV10": [-0.29, 0.24, 11.8, 12.1, 12.2], "optB88-vdW": [-0.19, 0.39, 10.2, 10.7, 11.1], "RPBE": [-0.16, 0.39, 10.1, 10.7, 11.1], "bonds_at_the_saddle": "C–H 1.65 Å", "log10_prefactor": 14.1}, {"step": "CHCHCCHCH* → CHCHCCHC* + H*", "times": "2", "rev-vdW-DF2": [0.1, 0.72, 6.6, 7.8, 8.6], "r²SCAN+rVV10": [0.14, 0.75, 6.3, 7.5, 8.4], "optB88-vdW": [0.15, 0.77, 6.0, 7.3, 8.2], "RPBE": [0.17, 0.8, 5.7, 7.0, 7.9], "bonds_at_the_saddle": "C–H 1.79 Å", "log10_prefactor": 14.1}, {"step": "CHCHCCHC* → CCHCCHC* + H*", "times": "2", "rev-vdW-DF2": [0.12, 0.75, 6.4, 7.6, 8.4], "r²SCAN+rVV10": [0.19, 0.8, 5.8, 7.1, 8.0], "optB88-vdW": [0.17, 0.81, 5.8, 7.1, 8.0], "RPBE": [0.2, 0.84, 5.4, 6.8, 7.8], "bonds_at_the_saddle": "C–H 1.80 Å", "log10_prefactor": 14.2}, {"step": "2 H* → H2*, with no saddle by assumption", "times": "3", "note": "Many starts of H2* fell apart as they relaxed on the learned potential PET-MAD, so the simulation lets it split and rejoin with no saddle, beside any path that has one. DFT didn't test that.", "reaction_energy_eV": {"rev-vdW-DF2": 0.82, "r²SCAN+rVV10": 0.85, "optB88-vdW": 0.79, "RPBE": 0.76}}, {"step": "H2* → H2(g)", "times": "3", "rev-vdW-DF2": [0.26, 0.26, 11.8, 12.2, 12.4], "r²SCAN+rVV10": [0.35, 0.35, 10.9, 11.4, 11.7], "optB88-vdW": [0.2, 0.2, 12.5, 12.7, 12.9], "RPBE": [0.0, 0.0, 13.0, 13.1, 13.1], "log10_prefactor": 14.4}, {"step": "Ni* → Ni(s)", "values": "as above"}]}, "by_thermodynamics": {"about": "Each reactant's most favourable overall reaction by itself or with the film, whatever its rate, among the calculated solids and this network's gases, by rev-vdW-DF2's free energy at 300 °C.", "NiCp2": {"reaction": "NiCp2(g) → Ni(s) + 15/2 C(s) + 5/2 CH4(g)", "electronic energy, and free energy at 200, 300 and 400 °C with each gas at 1 bar, in eV": {"rev-vdW-DF2": [-5.53, -6.18, -6.31, -6.42], "r²SCAN+rVV10": [-5.37, -6.02, -6.15, -6.26], "optB88-vdW": [-5.64, -6.3, -6.43, -6.54], "RPBE": [-4.35, -5.0, -5.13, -5.24]}, "agreement": "The functionals agree on the sign at 300 °C, where they differ by up to 1.30 eV, or 22% of its mean size."}, "CH3OH": {"reaction": "CH3OH(g) → 1/4 CO2(g) + 3/4 CH4(g) + 1/2 H2O(g)", "electronic energy, and free energy at 200, 300 and 400 °C with each gas at 1 bar, in eV": {"rev-vdW-DF2": [-0.99, -1.04, -1.09], "r²SCAN+rVV10": [-0.7, -1.01, -1.06, -1.11], "optB88-vdW": [-0.99, -1.04, -1.1], "RPBE": [-0.78, -1.09, -1.15, -1.2]}}}, "decomposition_in_the_gas": {"method": "Single points in Gaussian bases in our DFT code, on PBE0-D3(BJ) structures, for the single steps that a search with the learned potential OrbMol-v2 found likeliest. Saddles have transition-state theory's rates, and bonds that break without one a ceiling, from rejoining at every collision. The rates are for 10 Pa of the vapour in 100 Pa of N2, and are forward ones alone, so less is lost where the products rejoin. Surfaces, chains and routes of several steps aren't counted, and can be far faster. Against 5 measured rates of silanes' and aluminium alkyls' eliminations at high pressure, the rates were off by a mean factor of 18.1 in ωB97M-V, 19.8 in PBE0-D3(BJ) and 86.0 in r²SCAN-D4. As free-energy barriers, in ωB97M-V, 8 differences between them of over 0.2 eV (0.68 on average) were 29% off, and 100% had the right sign. So ωB97M-V missed our pass mark (tenfold, with differences under 50% off and 85% right in sign). No transition metal's rate was checked, nor the slowing at low pressure. These rates aren't in the simulation.", "NiCp2": {"fastest_at_400_°C": "NiCp2 → NiCp + Cp", "doubts": ["Some of these results are doubtful; see the notes after them."], "log10 of a ceiling on the calculated channels' forward rate per second at 200, 300 and 400 °C": {"ωB97M-V": [-16.3, -10.0, -5.5], "PBE0-D3(BJ)": [-17.3, -10.8, -6.2], "r²SCAN-D4": [-20.6, -13.5, -8.5], "ωB97M(2)": [-19.8, -12.8, -7.9], "CCSD(T)": [-20.6, -13.5, -8.5]}, "notes_on_the_results": {"doubts": ["ωB97M-V's energy of NiCp2 → NiCp + Cp is 38 kJ/mol below CCSD(T)'s 390 (both electronic), so the main value is unsure."]}}, "CH3OH": {"fastest_at_400_°C": "CH3OH → CH3 + OH", "log10 of a ceiling on the calculated channels' forward rate per second at 200, 300 and 400 °C": {"ωB97M-V": [-27.2, -20.1, -15.0], "PBE0-D3(BJ)": [-26.3, -19.3, -14.4], "r²SCAN-D4": [-24.5, -17.9, -13.2], "ωB97M(2)": [-27.5, -20.3, -15.2], "CCSD(T)": [-26.8, -19.7, -14.8]}}}}, "simulated_growth": {"about": "Simulated every 25 °C. Growth is the metal's atoms a nm² in the last cycle, and counts from 0.15. It's unlimited, as in chemical vapour deposition, if it's over 30 or if a dose of the precursor by itself still deposits over a quarter as much after 200 to 1,900 s of it, on the shared steps, which lack any traps or routes that this cycle's add. That deposit may then still be changing, by tenfold or more. What one reactant deposits otherwise is named at about that share, and etching is a net loss of the metal. Such rates assume an endless supply of gas. Self-limited growth needn't be saturated, since the cycle may clear the residues that stop a reactant by itself. A window is where growth is self-limited, the metal's share of the deposit is within 9 at.% of the film's, the precursor doesn't go on depositing with its residues, and no foreign solid is named. One is named only if it's favoured at the end of every dose (in unlimited growth, of the precursor's), among the elements and the incomplete set of compounds, nearly all binary, that were calculated. The face also has to hold over one atom a nm² of each of its foreign elements, even if only in whole ligands, so a solid may be favoured within a window too. Of several, the one that gains most for each of its atoms is named, though another may be more stable. Where the cycles swing, and no solid passes that test in all of them, one that passes it in over half of them is named. All four functionals put every checked deposition from a halide, a carbonyl or RuO4 too far uphill, by about half of its enthalpy's mean size, so a lack of growth, or etching, may be false even where they agree.", "doubt": "With no Hubbard U, rev-vdW-DF2 forms NiO from its elements with a static energy of -1.50 eV, 40% less in size than r²SCAN+rVV10's -2.51, so it may miss an oxide. The precursor's carbon has no sink in the model's main runs, so any that stays shuts the face, and limits the growth by assumption. A lack of deposition by the precursor alone, or a window's upper end, is therefore no sign that it's stable. In the other limit, if its carbon can also become graphite with no barrier, which may be too easy, the precursor alone first goes on depositing at 275 °C in rev-vdW-DF2. Only bare C atoms and chains become graphite, so any other fragments can jam the face, and delay that by over 100 K.", "rev-vdW-DF2": {"outcomes": {"50 to 575 °C": "no growth of Ni, with solid C favoured", "600 to 650 °C": "self-limited growth, with solid C favoured"}, "°C": [100, 150, 200, 250, 300, 350, 400], "Ni in a cycle": [0, 0, 0, 0, 0, 0, 0], "Ni from the precursor alone, with no sink for its carbon": [0, 0, 0, 0, 0, 0, 0], "Ni from the precursor alone, if its residues can form solids, and its carbon graphite, with no barrier": [0, 0, 0, 0, 2.0, 6.4, 100], "C left in broken ligands by its first dose": [15, 16, 16, 17, 17, 17, 17], "at_400_°C_where_the_cycles_give_no_growth": {"left_on_each_nm2": {"CCHC*": 1.4, "CCHCCHC*": 1.4, "CCHCHC*": 1.1, "CHCCHC*": 0.41}, "most_limiting_step": "C2H2* → C2H2(g), in the dose and purge of CH3OH. Its barrier on the bare face is 2.83 eV. Made ten times faster both ways, it raises the growth a few cycles later from 0.0023 to 0.0037, the most of 26 tried that pile up no residue. Over the last 20 of 200 more cycles the mean growth is 0.0067 with that haste, and 0.0022 without."}}, "r²SCAN+rVV10": {"outcomes": {"50 to 650 °C": "no growth of Ni, with solid C favoured"}, "°C": [100, 150, 200, 250, 300, 350, 400], "Ni in a cycle": [0, 0, 0, 0, 0, 0, 0], "Ni from the precursor alone, with no sink for its carbon": [0.0055, 0, 0, 0, 0, 0, 0], "Ni from the precursor alone, if its residues can form solids, and its carbon graphite, with no barrier": [0.0056, 0, 0, 1.1, 3.1, 33, 460], "still_changing_in_the_last_cycle": "50 °C", "C left in broken ligands by its first dose": [13, 16, 17, 17, 17, 17, 17], "at_400_°C_where_the_cycles_give_no_growth": {"left_on_each_nm2": {"CCHCCHC*": 1.8, "CCHCHC*": 1.5, "CHCCHC*": 0.44, "CCHC*": 0.22}, "most_limiting_step": "C2H2* → C2H2(g), in the dose and purge of CH3OH. Its barrier on the bare face is 2.99 eV. Made ten times faster both ways, it raises the growth a few cycles later from 0.002 to 0.0046, the most of 20 tried that pile up no residue. Over the last 20 of 200 more cycles the mean growth is 0.0057 with that haste, and 0.002 without."}}, "optB88-vdW": {"outcomes": {"50 to 550 °C": "no growth of Ni, with solid C favoured", "575 to 650 °C": "self-limited growth, with solid C favoured"}, "°C": [100, 150, 200, 250, 300, 350, 400], "Ni in a cycle": [0, 0, 0, 0, 0, 0, 0], "Ni from the precursor alone, with no sink for its carbon": [0, 0, 0, 0, 0, 0, 0], "Ni from the precursor alone, if its residues can form solids, and its carbon graphite, with no barrier": [0, 0, 0, 0, 1.9, 6.5, 92], "C left in broken ligands by its first dose": [14, 16, 16, 16, 16, 17, 17], "at_400_°C_where_the_cycles_give_no_growth": {"left_on_each_nm2": {"CCHCCHC*": 1.4, "CCHC*": 1.3, "CCHCHC*": 1.2, "CHCCHC*": 0.2}, "most_limiting_step": "CH3OH* → CH3O* + H*, in the dose and purge of CH3OH. Its barrier on the bare face is 0.95 eV. Made ten times faster both ways, it raises the growth a few cycles later from 0.0031 to 0.0072, the most of 27 tried that pile up no residue. Over the last 20 of 200 more cycles the mean growth is 0.0068 with that haste, and 0.0031 without."}}, "RPBE": {"outcomes": {"50 to 650 °C": "no growth of Ni"}, "°C": [100, 150, 200, 250, 300, 350, 400], "Ni in a cycle": [0, 0, 0, 0, 0, 0, 0], "Ni from the precursor alone, with no sink for its carbon": [0, 0, 0, 0, 0, 0, 0], "Ni from the precursor alone, if its residues can form solids, and its carbon graphite, with no barrier": [0, 0, 0, 0, 0, 0, 0], "C left in broken ligands by its first dose": [0, 0, 0, 0, 0, 0, 0], "at_400_°C_where_the_cycles_give_no_growth": {"left_on_each_nm2": {}, "most_limiting_step": "NiCp2* → Ni(Cp)* + (Cp)*, in the dose and purge of NiCp2. Its barrier on the bare face is 0.67 eV. Made ten times faster both ways, it raises the growth a few cycles later from 6.3e-06 to 5.7e-05, the most of 40 tried that pile up no residue. Over the last 20 of 200 more cycles the mean growth is 5.6e-05 with that haste, and 6.3e-06 without."}}, "rev-vdW-DF2, if every adsorbate crowds every other": {"50 to 550 °C": "no growth of Ni, with solid C favoured", "575 to 650 °C": "self-limited growth, with solid C favoured"}}, "one_simulated_cycle": {"about": "Cycle 13 of rev-vdW-DF2's simulation at 600 °C, on each nm². Only the largest amounts are given.", "doses": [{"dose": "NiCp2", "gases_given_off_less_taken_up": {"C2H2(g)": 0.47, "NiCp2(g)": -0.22, "H2(g)": 0.11}, "left_after_its_purge": {"C2*": 3.2, "CCHC*": 1.2, "CCHCCHC*": 0.22, "C*": 0.21}}, {"dose": "CH3OH", "gases_given_off_less_taken_up": {"H2(g)": 1.2, "CH3OH(g)": -0.91, "C2H2(g)": 0.61, "HCHO(g)": 0.55, "CO(g)": 0.36}, "left_after_its_purge": {"C2*": 4.0, "CCHC*": 0.63, "C*": 0.22, "CCHCCHC*": 0.066}}]}, "simulated_window_up_to_400_°C": {"rev-vdW-DF2": "none", "r²SCAN+rVV10": "none", "optB88-vdW": "none", "RPBE": "none", "agreement": "No functional has one.", "rev-vdW-DF2, if every adsorbate crowds every other": "none"}}